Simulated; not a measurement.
{"formula": "Rb2BaHg2Se4", "space_group": "C2/m", "property": "electric field gradients and quadrupole couplings", "method": {"name": "r²SCAN+rVV10", "program": "dft", "known_error": "These runs use's own PAW data, which differ from the ground state's."}, "notes": ["The gradients are for atoms at rest. Vzz is the tensor's principal value of largest size. A coupling is the size of eQVzz/h, for the isotope's tabulated quadrupole moment Q (Stone, IAEA, INDC(NDS)-0833, 2021). A site's number counts its element's sites in the structure's order.", "Spin–orbit coupling is left out, which can move the gradients at and beside Hg. In our tests it moved some heavy elements' by next to nothing, and Bi's in Bi₂Se₃ by over half.", "We haven't compared a gradient at Hg with measurement, so the known error doesn't cover it.", "The remaining notes are on the crystal's structure and ground state.", "Without spin–orbit coupling, a narrow gap in r²SCAN+rVV10 of a compound of Sb, Te, Hg or Tl can be too wide as well as too narrow."], "caution": "Some of these results are doubtful; see the notes after them.", "structure": {"cell": {"a": 17.005, "b": 4.46, "c": 8.26, "beta": 110.19}, "sites": [["Rb", "4i", 0.1278, 0, 0.5555], ["Ba", "2a", 0, 0, 0], ["Hg", "4i", 0.3329, 0, 0.0162], ["Se", "4i", 0.2109, 0, 0.189], ["Se", "4i", 0.4767, 0, 0.2623]], "relaxed_in": "r²SCAN+rVV10", "starting_structure": "a calculated one from the Alexandria database"}, "values": {"sites": {"Rb": {"Vzz_1e21_V_per_m2": 0.7, "asymmetry": 0.89, "isotope": "87Rb", "quadrupole_coupling_size_MHz": 2.27, "highest_NQR_line_MHz": 1.28}, "Ba": {"Vzz_1e21_V_per_m2": 9.27, "asymmetry": 0.1, "isotope": "137Ba", "quadrupole_coupling_size_MHz": 52.9, "highest_NQR_line_MHz": 26.5}, "Hg": {"Vzz_1e21_V_per_m2": -18.3, "asymmetry": 0.95, "Vzz_axis": "towards a neighbouring Se", "isotope": "201Hg", "quadrupole_coupling_size_MHz": 171, "highest_NQR_line_MHz": 97.8}, "Se1": {"Vzz_1e21_V_per_m2": -14.9, "asymmetry": 0.9}, "Se2": {"Vzz_1e21_V_per_m2": 34.6, "asymmetry": 0.03}}}, "ground_state": {"method": "r²SCAN+rVV10", "program": "dft", "energy_above_hull_meV_per_atom": 15, "magnetic_order": "none"}, "notes_on_the_results": {"notes": ["Where the asymmetry is near 1, Vzz's sign and axis say little."]}, "run_times": {"this_property": ["r²SCAN+rVV10 single point with electric field gradients (9 atoms, 144 k-points): 14 s on 4 vCPUs (Intel Xeon)."]}}